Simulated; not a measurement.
{"film": "amorphous In–Al–Zn oxide (In:Al:Zn = 3:1:2)", "defect": "one added H", "series": "Added H atoms in amorphous In–Al–Zn oxide (In:Al:Zn = 3:1:2), from site to site", "method": "Plane-wave PAW DFT in our DFT code, at the one k-point (¼, ¼, ¼) and at the film's own fixed lattice. r²SCAN found the structures, with the middle of a smooth cutoff at 330 eV in the searches and then at 540 eV. HSE06, DD-PBE0 and HISS are single points at those structures, at 510 eV. DD-PBE0 has 1/ε∞ = 0.274 of exact exchange, by the film's calculated ε∞, and HISS is a double range-separated hybrid. An even number of electrons was relaxed without spin, and then tested for a lower magnetic state in r²SCAN, but in the hybrids only at saddles with a narrow gap. \"HSE06, relaxed\" is no single point, but has each structure converged again in HSE06. At each charge DFT relaxed starting structures about the site, and for a full shell that stayed there a learned potential proposed more. The lowest form at the site was taken, which needn't be the lowest in the cell. Where hops were searched, it then settled, step by step, into any lower minimum that it reaches with its electrons kept, either over less than 0.2 eV or, if that minimum is no hop away, by a way no higher than its lowest hop. Values are for the settled form unless they say otherwise. H was searched throughout one sphere, of radius 3.5 Å about an O, so its forms lie at different places. At +1 it's a hydroxyl. At −1 it was searched as H⁻ on metal, and separately as a hydroxyl beside two electrons that metals trap within 4.2 Å of the H, and a level takes the lower of those in each method unless it says otherwise. That second search mostly began by drawing two metals together as the O between them made way, or by making room for a lone pair on any Sn, Sb or Ge. It had no learned potential, hops or settling, so how fast its form arises is unknown, and charge 0 wasn't started from it. A hop moves an O or H by over 1.5 Å to another site, or changes what an H is bonded to. It keeps any trapped electrons at every minimum and saddle on its way, and in r²SCAN has a barrier back of at least 0.15 eV. Its barrier is r²SCAN's highest saddle over the start, with no zero-point energy or correction for images. Where it has several, those within 0.1 eV of that one were tested too, and some lower ones, as where its prefactor is large. Its rate adds the waiting time over any of them that lengthens the wait by a quarter or more in some method. An untested one may still be the slowest. A rate is along that one way, and counts no time in any minimum but the start. A hop's end may fall further. A single hop may be undone, so these aren't the activation energies of diffusion. Climbing-image nudged elastic bands (NEBs) ran towards the likeliest neighbouring minima. A saddle was sought at each hump, and any that converged was relaxed down both sides, until saddles, or NEBs with no hump, joined the two ends, or a few rounds had run. The lowest hops found are given, with each sort of end in turn. Rates are from harmonic transition-state theory with quantum modes and no thermal expansion, times Skodje and Truhlar's tunnelling factor for a parabolic barrier. A prefactor is one saddle's rate divided by exp(−barrier/kT), so it includes the zero-point energy, which the barrier leaves out. Every method's rate has r²SCAN's prefactor, in which any other mode within 15 cm⁻¹ of zero counts as 15. The modes are the whole cell's, at the lower cutoff. Structures and charges are r²SCAN's. A metal counts as bonded to O and to H within 2.65 and 2.45 Å for In, 2.35 and 2.2 Å for Al and 2.5 and 2.25 Å for Zn. A bond to O is broken or made if it passes that by 0.15 Å on both sides. Coordinates are in Å from the O, the vacant site, the H or the middle of two H.", "film's_making": "The film is modelled by 6 cubic and periodic cells of 154 atoms, with no surface and no hydrogen of their own. They're fully oxidised (In at +3, Al at +3, Zn at +2), so no cation dopes them, and they have no carriers. A learned potential cooled each from a melt, at 30 K/ps from 1,900 to 700 K, at no pressure. Its cations began mixed at random, and cells so small can't show whether they would separate. r²SCAN relaxed the cells to zero pressure, though a cube keeps a shear stress, mostly of 1 to 2 GPa, and aged them: it put a vacancy (neutral, and +2) or a proton at each O, or a hydride beside each metal atom, relaxed, undid that and relaxed again, and kept forms that were over 0.04 eV lower with no O–O or metal–metal bond. A wider search can still find lower ones. A sputtered or ALD film isn't made so, and its structure may differ.", "known_errors": "A random sample of defects was repeated, across some tens of amorphous oxides of In or Sn with various other cations. At the same structures, 55 r²SCAN barriers differed in VASP by 0.04 eV (root mean square; 5% of their mean). Against the RPA at the same structures, 227 barriers differed by 14% of their mean in r²SCAN, 8% in HSE06, 7% in DD-PBE0 and 18% in HISS (root mean squares). On average r²SCAN's were 7% lower, and HISS's 7% higher. The following tests are of the same methods in amorphous In–Ga–Zn oxides, and not in this film. At 34 sites r²SCAN's search was repeated with twice the effort and another seed. Of their 50 lowest barriers, 37 stayed within 0.05 eV. The rest moved by a median of 24%, and three several-fold, mostly as the defect began in another form. At the full cutoff and with opposite finite differences, 12 hops' r²SCAN prefactors moved by 0.08 of a decade (root mean square; 20%), but the harmonic approximation itself wasn't tested. Converged again in cells eight times as large, in r²SCAN at the lower cutoff, 61 barriers moved by 0.10 eV (root mean square; 12% of their mean), and most where the defect rearranges the film widely. Nine more had saddles whose filled level lay over r²SCAN's conduction edge or within 0.3 eV of it, and at least four of those ionised. Even with their electrons kept at the defect, the nine fell by 25% on average (17% in HSE06 at those structures), and two by over 75%. ", "lab_check": "Nothing that this method gives for defects in this film has been checked against measurements. Against six measured amorphous oxides with Sn or Mg, HSE06's gaps were on average 31% too narrow, and HISS's and DD-PBE0's 12 and 15% off (root mean squares). What follows is of the same method in oxides of In, Ga and Zn alone. We found no measurement of single hops in a film, or of H⁻'s, so only H⁺'s long-range diffusion was tested. For H⁺ in crystalline In₂O₃, HSE06's diffusivity at 450 °C was 6 times the measured one, within our bar of 30 times, but its activation energy was 44% (0.21 eV) too high, which misses our bar of 25%. In amorphous InGaZnO₄, HSE06's diffusivity (a geometric mean of eight cells) was off from four measured ones by a factor of 12 (from the logarithms' root mean square), within the bar of 30, being about 12 times too low at 100 °C and 19 times too high at 400. Its activation energy was 54% (0.44 eV) over the slope through those four, which misses the bar of 25%, and the other methods' were 46 to 68% over. The search was widened after the first comparison, in which HSE06 had a factor of 14 and 61%. The four are from one study, by way of a later paper's figure, of films rich in H whose ratio we took to be 1:1:1, and don't lie on one line: deuterium's slope up to 200 °C is 0.89 eV, and H's from 300 °C is 1.29. In crystalline ZnO, where we set no bar as measured slopes disagree, HSE06's diffusivity at 300 °C was about 85 times two measured ones, which traps may lower. Models of films' anneals and transistors' drift that were built on like calculations have missed their tests against measurements.", "cell": {"atoms": "In33 Al11 Zn22 O88", "side_Å": 12.46, "film's_density_g/cm³": 5.88}, "site": "cell 4, site 103, an O that was chosen at random, apart from its cell's others", "charges": [{"charge": "+1", "start": {"hydrogen_is": "a hydroxyl", "hydrogen": [{"nearest_O_Å": 0.993, "next_O_Å": 1.65, "between_those_O_Å": 2.63, "nearest_O's_metals": "Zn at 1.98 Å (4 O), In at 2.19 Å (6 O), In at 2.42 Å (6 O)", "Bader_charge_e": 0.61}]}, "search": "18 relaxations at neighbouring places, 39 NEBs and 51 saddles", "hops": [{"hop": "the proton moves to another O", "saddles_on_the_way": 1, "H_moves_Å": [2.62], "film's_change": {"furthest_move": "Zn by 0.40 Å", "bonds_made": "1 Zn–O"}, "saddle": {"its_unstable_mode_moves_most": "H", "hydrogen": [{"nearest_O_Å": 1.185, "next_O_Å": 1.32, "between_those_O_Å": 2.46, "nearest_O's_metals": "Zn at 2.03 Å (4 O), In at 2.19 Å (6 O), In at 2.24 Å (6 O)", "Bader_charge_e": 0.59}], "imaginary_wavenumber_cm⁻¹": 1051}, "end": {"hydrogen_is": "a hydroxyl", "hydrogen": [{"nearest_O_Å": 0.974, "next_O_Å": 2.19, "between_those_O_Å": 2.98, "nearest_O's_metals": "Zn at 2.09 Å (4 O), In at 2.21 Å (6 O), In at 2.29 Å (6 O)", "Bader_charge_e": 0.58}]}, "end_over_the_start_eV": {"r²SCAN": 0.42, "HSE06": 0.53, "DD-PBE0": 0.55, "HISS": 0.66, "HSE06, relaxed": 0.54}, "barrier_eV": {"HSE06": 1.07, "DD-PBE0": 1.1, "HISS": 1.24, "HSE06, relaxed": 1.08}, "barrier's_range_across_methods": {"eV": 0.26, "percent_of_their_mean": 24}, "zero-point_change_eV": -0.15, "rates": {"100 °C": {"prefactor_THz": 1900.0, "log10_of_the_rate_per_second": {"r²SCAN": 2.1, "HSE06": 0.8, "DD-PBE0": 0.4, "HISS": -1.4, "HSE06, relaxed": 0.7}, "range_in_decades": 3.6, "H's_rate_over_D's": 5.2}, "250 °C": {"prefactor_THz": 460.0, "log10_of_the_rate_per_second": {"r²SCAN": 5.3, "HSE06": 4.3, "DD-PBE0": 4.1, "HISS": 2.7, "HSE06, relaxed": 4.3}, "range_in_decades": 2.5, "H's_rate_over_D's": 3.0}, "400 °C": {"prefactor_THz": 230.0, "log10_of_the_rate_per_second": {"r²SCAN": 7.1, "HSE06": 6.3, "DD-PBE0": 6.1, "HISS": 5.1, "HSE06, relaxed": 6.3}, "range_in_decades": 2.0, "H's_rate_over_D's": 2.4}}}, {"hop": "the proton moves to another O", "saddles_on_the_way": 2, "H_moves_Å": [3.23], "film's_change": {"furthest_move": "In by 0.52 Å", "move_over_0.5_Å": "1 In", "bonds_broken": "2 In–O", "bonds_made": "2 In–O"}, "saddle": {"its_unstable_mode_moves_most": "H", "hydrogen": [{"nearest_O_Å": 1.111, "next_O_Å": 1.39, "between_those_O_Å": 2.44, "nearest_O's_metals": "In at 2.16 Å (6 O), In at 2.21 Å (6 O), In at 2.29 Å (6 O)", "Bader_charge_e": 0.6}], "imaginary_wavenumber_cm⁻¹": 463}, "end": {"hydrogen_is": "a hydroxyl", "hydrogen": [{"nearest_O_Å": 0.984, "next_O_Å": 2.02, "between_those_O_Å": 2.99, "nearest_O's_metals": "In at 2.20 Å (6 O), In at 2.21 Å (6 O), In at 2.27 Å (6 O)", "Bader_charge_e": 0.6}]}, "end_over_the_start_eV": {"r²SCAN": 0.54, "HSE06": 0.68, "DD-PBE0": 0.71, "HISS": 0.88, "HSE06, relaxed": 0.68}, "barrier_eV": {"HSE06": 1.13, "DD-PBE0": 1.16, "HISS": 1.28, "HSE06, relaxed": 1.13}, "barrier's_range_across_methods": {"eV": 0.22, "percent_of_their_mean": 19}, "zero-point_change_eV": -0.14, "rates": {"100 °C": {"prefactor_THz": 1100.0, "log10_of_the_rate_per_second": {"r²SCAN": 0.8, "HSE06": -0.2, "DD-PBE0": -0.6, "HISS": -2.2, "HSE06, relaxed": -0.2}, "range_in_decades": 3.0, "H's_rate_over_D's": 2.8}, "250 °C": {"prefactor_THz": 420.0, "log10_of_the_rate_per_second": {"r²SCAN": 4.5, "HSE06": 3.7, "DD-PBE0": 3.5, "HISS": 2.3, "HSE06, relaxed": 3.8}, "range_in_decades": 2.1, "H's_rate_over_D's": 2.1}, "400 °C": {"prefactor_THz": 260.0, "log10_of_the_rate_per_second": {"r²SCAN": 6.5, "HSE06": 5.9, "DD-PBE0": 5.8, "HISS": 4.8, "HSE06, relaxed": 6.0}, "range_in_decades": 1.7, "H's_rate_over_D's": 1.8}}}, {"hop": "the proton moves to another O", "saddles_on_the_way": 1, "H_moves_Å": [2.08], "film's_change": {"furthest_move": "Zn by 1.46 Å", "move_over_0.5_Å": "4 Zn, 9 O, 2 In and 1 Al", "bonds_broken": "4 In–O, 1 Al–O and 5 Zn–O", "bonds_made": "4 In–O and 4 Zn–O"}, "saddle": {"its_unstable_mode_moves_most": "H", "hydrogen": [{"nearest_O_Å": 0.98, "next_O_Å": 1.93, "between_those_O_Å": 2.64, "nearest_O's_metals": "Al at 1.85 Å (4 O), Zn at 1.98 Å (5 O), In at 2.22 Å (5 O)", "Bader_charge_e": 0.61}], "imaginary_wavenumber_cm⁻¹": 49}, "end": {"hydrogen_is": "a hydroxyl", "hydrogen": [{"nearest_O_Å": 0.99, "next_O_Å": 1.68, "between_those_O_Å": 2.66, "nearest_O's_metals": "Zn at 2.15 Å (4 O), In at 2.16 Å (6 O), In at 2.20 Å (5 O)", "Bader_charge_e": 0.61}]}, "end_over_the_start_eV": {"r²SCAN": 0.54, "HSE06": 0.47, "DD-PBE0": 0.44, "HISS": 0.35, "HSE06, relaxed": 0.48}, "barrier_eV": {"HSE06": 1.04, "DD-PBE0": 1.02, "HISS": 1.0}, "barrier's_range_across_methods": {"eV": 0.07, "percent_of_their_mean": 7}, "zero-point_change_eV": 0.02, "rates": {"100 °C": {"prefactor_THz": 6.4, "log10_of_the_rate_per_second": {"r²SCAN": -1.6, "HSE06": -1.3, "DD-PBE0": -0.9, "HISS": -0.6}, "range_in_decades": 0.9, "H's_rate_over_D's": 1.0}, "250 °C": {"prefactor_THz": 8.4, "log10_of_the_rate_per_second": {"r²SCAN": 2.7, "HSE06": 2.9, "DD-PBE0": 3.1, "HISS": 3.3}, "range_in_decades": 0.7, "H's_rate_over_D's": 1.0}, "400 °C": {"prefactor_THz": 9.7, "log10_of_the_rate_per_second": {"r²SCAN": 5.0, "HSE06": 5.2, "DD-PBE0": 5.4, "HISS": 5.5}, "range_in_decades": 0.5, "H's_rate_over_D's": 1.0}}, "notes": ["At the saddle, a run in relaxed HSE06 failed."]}]}, {"charge": "−1", "start": {"hydrogen_is": "H on metal", "hydrogen": [{"nearest_O_Å": 2.632, "its_metals": "Zn at 1.70 Å (3 O), In at 1.86 Å (5 O), In at 2.45 Å (5 O)", "Bader_charge_e": -0.45}]}, "search": "62 relaxations at neighbouring places, 32 NEBs and 42 saddles", "hops": [{"hop": "H moves among the metals", "saddles_on_the_way": 1, "H_moves_Å": [1.74], "film's_change": {"furthest_move": "O by 2.09 Å", "move_over_0.5_Å": "3 O and 1 Al", "bonds_broken": "2 In–O, 1 Al–O and 2 Zn–O", "bonds_made": "2 In–O, 1 Al–O and 2 Zn–O"}, "saddle": {"its_unstable_mode_moves_most": "O", "hydrogen": [{"nearest_O_Å": 2.33, "its_metals": "Zn at 1.79 Å (4 O), In at 1.94 Å (5 O), Zn at 1.99 Å (4 O)", "Bader_charge_e": -0.42}], "moving_O's_metals": "Zn at 1.84 Å (4 O), Zn at 1.93 Å (4 O), In at 2.11 Å (6 O), In at 2.63 Å (5 O)", "imaginary_wavenumber_cm⁻¹": 100}, "end": {"hydrogen_is": "H on metal", "hydrogen": [{"nearest_O_Å": 2.484, "Bader_charge_e": -0.43}]}, "end_over_the_start_eV": {"r²SCAN": 0.95, "HSE06": 0.99, "DD-PBE0": 1.01, "HISS": 1.1}, "barrier_eV": {"HSE06": 1.27, "DD-PBE0": 1.3, "HISS": 1.46}, "barrier's_range_across_methods": {"eV": 0.28, "percent_of_their_mean": 22}, "zero-point_change_eV": -0.05, "rates": {"100 °C": {"prefactor_THz": 24.0, "log10_of_the_rate_per_second": {"r²SCAN": -2.5, "HSE06": -3.8, "DD-PBE0": -4.1, "HISS": -6.3}, "range_in_decades": 3.8, "H's_rate_over_D's": 1.1}, "250 °C": {"prefactor_THz": 19.0, "log10_of_the_rate_per_second": {"r²SCAN": 1.9, "HSE06": 1.0, "DD-PBE0": 0.8, "HISS": -0.8}, "range_in_decades": 2.7, "H's_rate_over_D's": 1.1}, "400 °C": {"prefactor_THz": 17.0, "log10_of_the_rate_per_second": {"r²SCAN": 4.4, "HSE06": 3.7, "DD-PBE0": 3.5, "HISS": 2.3}, "range_in_decades": 2.1, "H's_rate_over_D's": 1.1}}}, {"hop": "from H on metal to a hydroxyl", "saddles_on_the_way": 1, "H_moves_Å": [2.42], "film's_change": {"furthest_move": "Al by 0.99 Å", "move_over_0.5_Å": "1 Al, 1 O and 1 Zn", "bonds_broken": "3 In–O, 1 Al–O and 2 Zn–O", "bonds_made": "1 Al–O and 1 Zn–O"}, "saddle": {"its_unstable_mode_moves_most": "H", "hydrogen": [{"nearest_O_Å": 1.438, "next_O_Å": 2.72, "between_those_O_Å": 3.5, "nearest_O's_metals": "Zn at 1.98 Å (4 O), Zn at 2.01 Å (4 O), In at 2.24 Å (6 O)", "its_metals": "Zn at 1.73 Å (4 O), In at 1.83 Å (3 O), In at 2.29 Å (6 O)", "Bader_charge_e": -0.09}], "imaginary_wavenumber_cm⁻¹": 855}, "end": {"hydrogen_is": "a hydroxyl", "hydrogen": [{"nearest_O_Å": 0.969, "next_O_Å": 1.7, "between_those_O_Å": 2.66, "nearest_O's_metals": "Zn at 1.95 Å (4 O), Zn at 1.99 Å (4 O)", "Bader_charge_e": 0.58}], "trapped_electrons": {"of_the_highest_filled_level": "In with 3 O has 21% (and gains 0.72 e), Zn with 4 O has 16% (and gains 0.30 e)", "closest_of_those_metals": "In–Zn at 2.57 Å, against 3.01 in the perfect film"}}, "end_over_the_start_eV": {"r²SCAN": 0.07, "HSE06": -0.04, "DD-PBE0": -0.02, "HISS": 0.11}, "barrier's_range_across_methods": {"eV": 0.31, "percent_of_their_mean": 18}, "zero-point_change_eV": -0.07, "rates": {"100 °C": {"prefactor_THz": 86.0, "log10_of_the_rate_per_second": {"HSE06": -8.3, "DD-PBE0": -8.9, "HISS": -11.8}, "range_in_decades": 3.6, "H's_rate_over_D's": 2.2}, "250 °C": {"prefactor_THz": 45.0, "log10_of_the_rate_per_second": {"HSE06": -2.2, "DD-PBE0": -2.6, "HISS": -4.7}, "range_in_decades": 2.6, "H's_rate_over_D's": 1.7}, "400 °C": {"prefactor_THz": 35.0, "log10_of_the_rate_per_second": {"HSE06": 1.2, "DD-PBE0": 0.9, "HISS": -0.7}, "range_in_decades": 2.0, "H's_rate_over_D's": 1.6}}, "notes": ["At the saddle, in r²SCAN, the highest filled level lies over the conduction edge or within 0.3 eV of it, so in a larger cell the band may take its electrons.", "At the end, in r²SCAN, the highest filled level lies over the conduction edge or within 0.3 eV of it, so in a larger cell the band may take its electrons.", "At the end, relaxing in HSE06 led to another structure, with a move of 0.7 Å, so that has no value."]}], "notes": ["At the start, relaxing in HSE06 led to another structure, with a move of 0.8 Å, so that has no value."]}], "note_on_the_runs": "A run of rough relaxations has up to four, with the time of all and the steps of the longest.", "run_times": ["rough r²SCAN relaxations of a search, in our DFT code, 23 runs (155 atoms): 130 to 2,337 s each on 4 vCPUs (AMD EPYC, Intel Xeon).", "rough r²SCAN bands, with their saddles and descents, in our DFT code, 71 runs (155 atoms): 147 to 8,247 s each on 4 vCPUs (AMD EPYC, AMD EPYC 9755, Intel Xeon).", "r²SCAN saddle search and single point, in our DFT code, 5 runs (155 atoms): 176 to 215 s each on 8 vCPUs (AMD EPYC).", "single points in HSE06, DD-PBE0, HISS, with the search for lower states, in our DFT code, 10 runs (155 atoms): 35 to 97 s each on one H100.", "HSE06 saddle search and single point, in our DFT code, 4 runs (155 atoms): 26 to 35 s each on one H100.", "r²SCAN relaxation and single point, in our DFT code, 5 runs (155 atoms): 146 to 188 s each on 8 vCPUs (AMD EPYC, AMD EPYC 9755).", "HSE06 relaxation and single point, in our DFT code, 5 runs (155 atoms): 20 to 31 s each on one H100.", "the whole cell's rough r²SCAN force constants, by finite differences, in our DFT code, 7 runs (155 atoms): 140 to 166 s each on one H100."]}